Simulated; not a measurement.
{"formula": "CdInAsS", "space_group": "R3m", "property": "surface energy and band edges", "of": {"face": "(1 0 -1 1)", "terminations": ["Cd, with As at 0.46 Å beneath it as cut", "S, with In at 0.44 Å beneath it as cut"]}, "method": {"name": "r²SCAN+rVV10 on a slab, with HSE06 for the band edges that are marked so", "program": "dft", "known_error": "We haven't tested such a face's values against measurement."}, "notes": ["The surface stress is rough: in our test on one face of a metal, it went from 0.8 to 1.9 N/m with the mesh and the thickness.", "The cut breaks 6.8 Cd–S (2.59 Å) and 3.4 In–As (2.59 Å) bonds per nm², for the two new faces together.", "The slab's two sides differ, so its energy and stress are their means, and any pair of numbers is in the order of the terminations.", "The slab is bare and stoichiometric. A learned potential (PET-OMat) chose its cut and starting positions, from which r²SCAN+rVV10 relaxed it, with its middle held. A reconstruction may have been missed."], "caution": "Some of these results are doubtful; see the notes after them.", "values": {"mean_surface_energy_J_per_m2": 0.84, "ionisation_energy_eV": null, "electron_affinity_eV": null, "mean_tensile_surface_stress_averaged_over_directions_N_per_m": -0.1, "outer_atoms_move_out_from_slab_middle_A": [{"Cd": -1.1}, {"S": 0.06}]}, "structure": {"cell": {"a": 4.232, "c": 20.628}, "sites": [["Cd", "3a", 0, 0, 0], ["In", "3a", 0, 0, 0.4981], ["As", "3a", 0, 0, 0.8733], ["S", "3a", 0, 0, 0.3753]], "relaxed_in": "r²SCAN+rVV10", "starting_structure": "a calculated one, made by putting other elements into a structure from the Materials Project or the Crystallography Open Database and relaxing it with the learned potential PET-OMat", "slab": {"atoms": 24, "thickness_A": 21.7, "surface_cell": {"a": 4.23, "b": 7.3, "gamma": 106.9}}}, "ground_state": {"method": "r²SCAN+rVV10", "program": "dft", "energy_above_hull_meV_per_atom": 20, "magnetic_order": "none"}, "notes_on_the_results": {"notes": ["Once relaxed, the slab seems to have an electric field inside, which tilts its levels from one face to the other. So its levels are unreliable, and aren't given as values.", "Relaxing moves Cd atoms by up to 1.3 Å, so the values are of a face that has rearranged, and may no longer end as it was cut.", "The slab has no gap, because its faces have states of their own or charge passes between them. Moments or a larger reconstruction could open a gap and lower the energy.", "The remaining notes are on the crystal's structure and ground state.", "At its size, the gap in r²SCAN+rVV10 is typically 20 to 40% too narrow, by our tests, and can be under half the real one."]}, "run_times": {"this_property": ["The learned potential PET-OMat, first guess at the structure, which DFT may not use (4 atoms): 9 s on 4 vCPUs (AMD EPYC).", "The learned potential PET-OMat, screening and relaxations of candidate slabs, 3 runs (at most 128 atoms): from 33 s (1 face) to 2.9 min (12 faces) on 16 vCPUs, summing to 4.0 min.", "r²SCAN+rVV10 relaxation in a fixed cell, 7 runs (cell with vacuum): from 27 s (16 atoms, 36 k-points, 6 steps) to 93 s (40 atoms, 16 k-points, 5 steps) on 16 vCPUs (AMD EPYC), summing to 7.4 min.", "r²SCAN+rVV10 single point, 14 runs: from 18 s (16 atoms, 28 k-points, cell with vacuum) to 4.2 min (48 atoms, 56 k-points, cell with vacuum) on 16 vCPUs, summing to 17 min.", "r²SCAN+rVV10 single point, 6 runs: from 13 s (4 atoms, 256 k-points) to 1.8 min (4 atoms, 1,872 k-points) on 4 vCPUs (AMD EPYC), summing to 4.0 min.", "r²SCAN+rVV10 single point with band energies, 2 runs (40 atoms, cell with vacuum): 1.8 min (21 k-points, bands at 21 k-points) and 2.5 min (16 k-points, bands at 20 k-points) on 16 vCPUs.", "r²SCAN+rVV10 single point with band energies (4 atoms, 196 k-points, bands at 1 k-point): 9 s on 4 vCPUs (AMD EPYC).", "HSE06 single point with band energies (4 atoms, 196 k-points, bands at 1 k-point): 47 s on 16 vCPUs (Intel Xeon).", "HSE06 single point, 3 runs (cell with vacuum): from 6.8 min (16 atoms, 15 k-points) to 16 min (28 atoms, 8 k-points) on 16 vCPUs (AMD EPYC), summing to 36 min.", "Together these used 19 vCPU-hours.", "These runs were for 4 cuts of its faces together."]}}